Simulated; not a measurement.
{"formula": "CoOs(NH3)6(SCN)6", "space_group": "P-1", "property": "band gap and magnetic moments under pressure", "method": {"name": "r²SCAN+rVV10, from cells of slightly less and more volume with the shape and atoms relaxed, at 0 K", "program": "dft", "known_error": "In our tests of r²SCAN on nine mostly stiff crystals without moments, the gap's dE/d ln V was on average 1.0 eV from the measured one and its dE/dP 7 meV per GPa, though a soft crystal's error per GPa can be many times that, and those tests say nothing of a magnet's slopes."}, "notes": ["Its molecules, chains or layers are only weakly bound to one another, so the modulus, and any slope per GPa, is rough.", "The slopes leave out spin–orbit coupling, which can change them.", "The remaining notes are on the crystal's structure and ground state.", "Without a U, the gap in r²SCAN+rVV10 of a compound with moments on an open d shell can be several times too narrow.", "The magnetic orders were compared without spin–orbit coupling, which is strong on Os, and can change which is lowest.", "r²SCAN+rVV10 can choose the wrong magnetic order, or give one to a crystal that really has none."], "caution": "Some of these results are doubtful; see the notes after them.", "values": {"gap_slope_with_pressure_meV_per_GPa": -27.4, "gap_slope_with_log_volume_eV": 0.6, "least_direct_gap_slope_with_log_volume_eV": 0.23, "log_moment_slope_with_log_volume": null, "hydrostatic_bulk_modulus_GPa": 21.9}, "structure": {"cell": {"a": 7.988, "b": 8.06, "c": 8.099, "alpha": 100.25, "beta": 96.59, "gamma": 98.47}, "sites": [["Co", "1a", 0, 0, 0], ["Os", "1h", 0.5, 0.5, 0.5], ["C", "2i", 0.1627, 0.6843, 0.4017], ["C", "2i", 0.3164, 0.5824, 0.8439], ["C", "2i", 0.4126, 0.1591, 0.6799], ["N", "2i", 0.0348, 0.911, 0.7671], ["N", "2i", 0.0869, 0.2293, 0.9661], ["N", "2i", 0.1259, 0.8154, 0.3818], ["N", "2i", 0.1809, 0.5893, 0.8831], ["N", "2i", 0.2312, 0.9658, 0.0776], ["N", "2i", 0.4097, 0.1213, 0.8126], ["H", "2i", 0.001, 0.7814, 0.7293], ["H", "2i", 0.0318, 0.0345, 0.3182], ["H", "2i", 0.0412, 0.3231, 0.0414], ["H", "2i", 0.0457, 0.24, 0.8448], ["H", "2i", 0.1604, 0.9406, 0.7527], ["H", "2i", 0.2169, 0.2601, 0.9835], ["H", "2i", 0.2415, 0.8399, 0.0437], ["H", "2i", 0.2665, 0.9973, 0.2057], ["H", "2i", 0.3219, 0.0319, 0.0232], ["S", "2i", 0.2, 0.4959, 0.4369], ["S", "2i", 0.4079, 0.2014, 0.4868], ["S", "2i", 0.487, 0.4213, 0.2031]], "relaxed_in": "r²SCAN+rVV10", "starting_structure": "a measured one from the Crystallography Open Database"}, "ground_state": {"method": "r²SCAN+rVV10", "program": "dft", "energy_above_hull_meV_per_atom": 148, "band_gap_eV": 0.55, "band_gap_with_spin_orbit_eV": 0.51, "magnetic_order": "ferromagnetic", "kind_of_order_is_decided_in_this_method": false}, "notes_on_the_results": {"notes": ["With 2% less and more volume (steps of 0.02 in ln V), and the shape and atoms relaxed, in the same magnetic order, the pressure changes by +0.48 and −0.40 GPa, which is a bulk modulus of 21.9 GPa. Each 1% of volume changes a by 0.29%, b by 0.29% and c by 0.39%, and the angles too.", "The r²SCAN+rVV10 gap changes by −12 meV when squeezed and by +12 meV when stretched, so dE/d ln V is 0.60 eV and dE/dP is −27.4 meV per GPa.", "The least direct gap changes by −4 meV when squeezed and by +5 meV when stretched, so its dE/d ln V is 0.23 eV and its dE/dP is −10.4 meV per GPa.", "The moments are too weak for a slope, at 0.027 μB per atom. From the squeezed cell to the stretched one, the integral of the spin density's size is 0.027, 0.027 and 0.027 μB per atom.", "A slope of under 1 eV in the volume is within the method's error, so even its sign is unsure.", "The remaining notes are on the crystal's structure and ground state.", "The crystal's relaxation began in space group R-3 with 44 atoms in the primitive cell, and didn't keep that symmetry.", "The magnetic order is undecided, since the lowest states are too close to rank with confidence. The spins lie 8.0 Å or more apart and hardly couple, so they would be paramagnetic at all but the lowest temperatures."]}, "run_times": {"this_property": ["r²SCAN+rVV10 relaxation in a fixed cell, 11 runs (44 atoms, 96 k-points, spin-polarised): from 66 s (1 step) to 4.7 min (7 steps) on 16 vCPUs (Intel Xeon), summing to 29 min.", "r²SCAN+rVV10 single point with band energies, 3 runs (44 atoms, 96 k-points, bands at 45 k-points, spin-polarised): 25 to 86 s each on 16 vCPUs, summing to 3.1 min.", "Together these used 8.6 vCPU-hours."]}}